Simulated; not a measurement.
{"formula": "Sn4(PO4)3", "space_group": "P6_3", "property": "orbital make-up of the electronic states", "method": {"name": "r²SCAN, with Löwdin's projections of the states", "program": "our DFT code", "known_error": "In our tests on 61 crystals, our DFT code and VASP agreed within 0.05 eV on a centre and 1 point on a share nine times in ten, but another choice of orbitals often changes a share by 10 to 60% of itself, and typically moves a centre by 0.1 eV, or by 0.3 for an early metal's d and 0.7 for a metal's p."}, "notes": ["Our DFT code projects the states on free atoms' orbitals, made orthogonal by Löwdin's method, and our own script averages over energy, so counts and shares are approximate.", "A shell's centre is the mean energy of the middle 80% of its filled states, over all its element's atoms, and its marks are the means around their 10% and 90% points. Its count includes its share of the bonds, so a formally empty shell has one too.", "What a shell has below the lowest energy that is counted, as in the 2s bands of N, O and F, is left out, so its count can be short.", "Energies are from the valence-band top, and states are counted down to −12 eV, or −17 for Sn 5s. A shell may have gaps between its marks, so its centre is a mean and needn't be a level. Weight in a distant band can pull a mark far out, and the centre too.", "The shares of the highest filled and the lowest empty state are means over any states that are degenerate with them. Those within 0.3 eV can differ, since a flatter band nearby can outweigh that state.", "The rest of the states lies in shells that aren't named, such as most elements' outer s, or in no orbital, as between the atoms.", "These states are calculated without spin–orbit coupling, which would split Sn 5p.", "The remaining notes are on the crystal's structure and ground state.", "r²SCAN can choose the wrong magnetic order, or give one to a crystal that really has none."], "caution": "The crystal's structure or ground state is in some doubt; see the notes after the results.", "values": {"filled_shells": {"Sn 5s": {"electrons_per_atom": 1.6, "centre_eV": -3.55, "lower_mark_eV": -8.8, "upper_mark_eV": -0.2}, "Sn 5p": {"electrons_per_atom": 1.1, "centre_eV": -3.56, "lower_mark_eV": -7.3, "upper_mark_eV": -0.3}, "P 3p": {"electrons_per_atom": 1.0, "centre_eV": -5.87, "lower_mark_eV": -7.5, "upper_mark_eV": -3.5}, "O 2p": {"electrons_per_atom": 5.0, "centre_eV": -3.67, "lower_mark_eV": -7.4, "upper_mark_eV": -1.4}}, "shares_within_0.3_eV_of_the_valence_band_top_percent": {"Sn 5s": 42, "O 2p": 39, "Sn 5p": 16, "P 3p": 1, "the rest": 3}, "shares_within_0.3_eV_of_the_conduction_band_bottom_percent": {"Sn 5s": 46, "O 2p": 35, "Sn 5p": 13, "P 3p": 2, "the rest": 4}, "shares_of_the_highest_filled_state_percent": {"O 2p": 48, "Sn 5s": 35, "Sn 5p": 14, "P 3p": 1, "the rest": 3}, "shares_of_the_lowest_empty_state_percent": {"Sn 5s": 45, "O 2p": 33, "Sn 5p": 14, "P 3p": 2, "the rest": 6}, "other_spins_edge_below_the_valence_band_top_eV": 0.09, "other_spins_edge_above_the_conduction_band_bottom_eV": 3.1, "top_and_bottom_have_opposite_spins": true}, "structure": {"cell": {"a": 9.679, "c": 6.963}, "sites": [["Sn", "2b", "1/3", "2/3", 0], ["Sn", "6c", 0.0287, 0.2604, 0.3027], ["P", "6c", 0.0248, 0.6067, 0.3522], ["O", "6c", 0.0654, 0.713, 0.5306], ["O", "6c", 0.0978, 0.723, 0.1793], ["O", "6c", 0.098, 0.4989, 0.3565], ["O", "6c", 0.1595, 0.4945, 0.8312]], "relaxed_in": "r²SCAN", "starting_structure": "a calculated one from the Materials Project"}, "ground_state": {"method": "r²SCAN", "program": "our DFT code", "energy_above_hull_meV_per_atom": 95, "magnetic_order": "ferromagnetic", "kind_of_order_is_decided_in_this_method": false}, "notes_on_the_results": {"notes": ["The remaining notes are on the crystal's structure and ground state.", "Started from a learned potential's guess instead, DFT relaxes the crystal into another form, with space group P6_3 and 15.18 Å³ per atom, which is 8 meV per atom lower.", "Another structure of this formula, one from the Materials Project in space group P6_3 too but with its atoms arranged differently, lies 8 meV per atom below the crystal.", "The magnetic order is undecided, since a rougher run with opposed spins, which are slight within the atomic spheres, ended near or below parallel spins and wasn't followed up.", "Where a spin is spread over several atoms, as here, the gap in r²SCAN was typically about half of HSE06's in our tests."]}, "run_times": {"this_property": ["Our DFT code, r²SCAN single point with density of states (38 atoms, 80 k-points, 392-point k-mesh for the density of states, spin-polarised): 3.8 min on 16 vCPUs (Intel Xeon)."]}}